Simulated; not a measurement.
{"formula": "LaPt3Zn2", "space_group": "P6/mmm", "property": "optical response and colour of a metal", "method": {"name": "r²SCAN", "program": "dft", "known_error": "In our tests on 21 metals, its reflectance near 633 nm missed the measured one by 4 percentage points in the median, but by 19 to 28 in copper, TiN and AuAl₂, and in an earlier test by 38 in VN."}, "notes": ["The spectrum is that of independent particles, without local fields or spin–orbit coupling. The free electrons' damping isn't calculated, but taken as 0.1 eV. The transitions between bands are smeared by 0.1 eV, and their lifetimes, which would smooth peaks and dips, are left out.", "A reflectance is a flat surface's at normal incidence, and the colour is that of its mirror reflection in daylight. They and ε are means over polarisations. The film is free-standing and has that mean ε, and the sunlight is AM1.5G. The sphere is far smaller than the wavelength, and a value for a range is a mean over photon energy. The dip is the lowest clear local minimum from 390 to 750 nm, and its place is only rough.", "r²SCAN misplaces the f levels of La, so the transitions from or to them are unreliable.", "The lowest plasmon is taken as the first energy at which ε₁ rises through zero with an ε₂ under 2, or under 5 if that zero is sharp. The strongest peak of energy loss can lie far higher. Over 8 eV ε₁ often grazes zero, so the plasmon can be many eV wide, and another zero could have counted. Its energy hasn't been tested against measurement."], "values": {"unscreened_plasma_energy_of_free_electrons_eV": 4.91, "least_unscreened_plasma_energy_over_polarisations_eV": 3.66, "polarisation_of_plasmon_and_onset": "along c", "lowest_plasmon_eV": 12.22, "interband_onset_eV": null, "reflectance_percent": {"450 nm": 63, "550 nm": 57, "633 nm": 57, "650 nm": 58}, "permittivity_at_633_nm": {"ε1": -2.3, "ε2": 18}, "dip_in_reflectance": {"wavelength_nm": 600, "reflectance_percent": 56}, "interband_ε2": {"0.5 eV": 65, "0.75 eV": 62, "1 eV": 33, "1.25 eV": 18, "1.5 eV": 17, "2 eV": 18, "3 eV": 8.5, "5 eV": 6.7}, "plasmonic_quality_−ε1/ε2_at_633_nm": 0.12, "colour_CIELAB": {"L*": 80, "a*": 1, "b*": -3, "C*": 4}, "sunlight_absorbed_by_an_opaque_piece_percent": 37, "daylight_through_a_10_nm_film_percent": 24, "width_of_hyperbolic_range_eV": 0.0, "absorption_of_a_small_sphere_in_water_um2_per_um3": {"400 to 700 nm": 19, "700 to 1350 nm": 4.4}, "mean_interband_ε2_from_800_to_2500_nm": 38}, "structure": {"cell": {"a": 5.58, "c": 3.996}, "sites": [["La", "1a", 0, 0, 0], ["Pt", "3g", 0.5, 0, 0.5], ["Zn", "2c", "1/3", "2/3", 0]], "relaxed_in": "r²SCAN", "starting_structure": "a calculated one from the Open Quantum Materials Database"}, "ground_state": {"method": "r²SCAN", "program": "dft", "energy_above_hull_meV_per_atom": 0, "magnetic_order": "none"}, "notes_on_the_results": {"notes": ["The free electrons' plasma energy is 4.91 eV (3.7 across c and 6.8 along c). The plasmon is given for light polarised along c, where the crystal conducts best. That polarisation's ε₁ first rises through zero at 3.76 eV, but with an ε₂ of 5.5 that is too damped to count as a plasmon. The lowest zero that is sharp, or has little loss, is the plasmon at 12.22 eV.", "Up to 8 eV, the mean ε₂ of the transitions between bands has a local peak of 8.1 at 5.5 eV. For light polarised along c, the ε₂ of the transitions between bands is already over 1 at 0.3 eV, the lowest energy that is looked at, so no onset is given. A clear window, in which it stays under 1 just above the plasmon, is looked for only where the plasmon lies under 5 eV.", "At 633 nm, by axis, ε is 0.75 + 22i across c and −8.3 + 12i along c. Depending on the polarisation, it reflects 54% across c and 63% along c, a contrast of 9 points.", "Between 0.5 and 5 eV, a small sphere of it in water absorbs with its most prominent peak at 3.68 eV, where its cross-section for each volume is 52 μm² per μm³ and ε is −0.55 + 5.3i for the polarisation that absorbs most. The sphere's plasmon needs ε₁ near −3.5 and a small ε₂.", "From 1.25 eV to 2.36 eV, ε₁ is negative for one polarisation and positive for another, and that is the widest of several such stretches. But to count as hyperbolic it has to be larger in size than ε₂ in both, and no such range is 0.05 eV wide. Within that stretch it comes nearest at 1.56 eV, where ε is 5.7 + 23i across c and −25 + 8.4i along c."]}, "run_times": {"this_property": ["r²SCAN single point with independent-particle optics (6 atoms, 704 k-points, 107 bands, k·p interpolation between the k-points): 57 s on 4 vCPUs (AMD EPYC)."]}}